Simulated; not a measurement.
{"formula": "Sr4Bi6O19", "space_group": "I23", "property": "lattice thermal conductivity", "of": {"temperature_K": 300}, "method": {"name": "the phonons' Boltzmann equation with three-phonon, four-phonon and isotope scattering, and wave-like tunnelling between branches, on forces from r²SCAN", "program": "The DFT code, phono3py 4.13 and FourPhonon 1.3, with our own scripts for the force constants", "known_error": "Our test against measurement left out runs that failed such a check."}, "notes": ["The crystal is taken as perfectly ordered, and any mixing of its elements on one kind of site, as in a solid solution, would usually lower the conductivity, and greatly if their masses differ widely.", "An element's sites are numbered in the order in which the structure lists them.", "Wavevectors q are in the reciprocal axes of the conventional cell.", "The vibrations are calculated without spin–orbit coupling, which can shift them with such heavy atoms."], "caution": "Some of these results are doubtful; see the notes after them.", "values": {"conductivity_W_per_m_K": null}, "structure": {"cell": {"a": 9.717}, "sites": [["Sr", "8c", 0.1433, 0.1433, 0.1433], ["Bi", "12e", 0.1665, 0.5, 0], ["O", "2a", 0, 0, 0], ["O", "12d", 0.3574, 0, 0], ["O", "24f", 0.0087, 0.2845, 0.6783]], "relaxed_in": "r²SCAN", "starting_structure": "a calculated one from the Alexandria database"}, "ground_state": {"method": "r²SCAN", "program": "dft", "energy_above_hull_meV_per_atom": 66, "magnetic_order": "none"}, "notes_on_the_results": {"notes": ["The conductivity isn't settled, since the mesh of phonons is too coarse for it.", "The solution itself came to 1.84 W/(m K), as a mean over directions. That and the figures below may be far off, and count as no values. The force constants were fitted to the forces in 50 randomly displaced supercells, with Born charges found by perturbation theory with r²SCAN.", "The heat capacity is 2.12 MJ/(m³ K). In displacements as large as classical thermal motion's, the cubic forces are 15% of the harmonic ones. The strongest bonds set that figure, which says little of a loosely held atom. Over all the modes, most of which carry little heat, the phonons' widths are on average 2.6% of their frequencies. Four-phonon collisions make 15% of the scattering of those that carry the heat.", "Half of the heat is carried by phonons below 34 cm⁻¹, and nine tenths below 139, in a spectrum that reaches 665. Half is carried by free paths of over 19 nm, in modes that hold 0.54% of the heat capacity. Half is carried by phonons that are faster than 2.5 km/s, and half by those that live longer than 8.4 ps. These medians follow whichever modes still carry the heat, so more scattering can raise them.", "By frequency, in steps of 25 cm⁻¹ from zero, the shares of the heat are 3, 70, 10, 4, 3, 1, 2, 2 and 2%, with 5% above 225. By branch, counted from the lowest at each wavevector, the first 6 carry 13, 48, 13, 4, 1 and 1%, and the other 81 together 19%.", "These are the 8 modes with the largest shares of the heat on this mesh of 125 wavevectors, each with its number of equivalent wavevectors, its frequency, speed and lifetime, and their joint share: branch 2 at q = (1/5, 1/5, 0), ×12, 27 cm⁻¹, 2.6 km/s, 48 ps, 33.9%; branch 3 at q = (1/5, 1/5, 0), ×12, 35 cm⁻¹, 3.4 km/s, 9.1 ps, 11.7%; branch 2 at q = (2/5, 1/5, 1/5), ×24, 36 cm⁻¹, 2.5 km/s, 8.4 ps, 8.5%; branch 1 at q = (2/5, 1/5, 1/5), ×24, 33 cm⁻¹, 2.4 km/s, 5.4 ps, 5.0%; branch 1 at q = (3/5, 2/5, 1/5), ×24, 36 cm⁻¹, 2.8 km/s, 3.4 ps, 3.5%; branch 4 at q = (2/5, 0, 0), ×6, 53 cm⁻¹, 2.9 km/s, 6.0 ps, 2.4%; branch 2 at q = (3/5, 0, 1/5), ×12, 40 cm⁻¹, 2.2 km/s, 5.7 ps, 2.0%; branch 1 at q = (1/5, 1/5, 0), ×12, 14 cm⁻¹, 0.98 km/s, 17 ps, 1.9%. The modes nearest Γ also stand for the longer waves that the mesh misses, so their shares, and those of the lowest frequencies, depend on the mesh. The four-phonon rates are sampled at random, so the lifetime and share of a mode that is scattered mostly that way can be far off.", "It would be 15% higher without four-phonon scattering, 1% higher with one isotope of each element, and the same by relaxation times, which treat every collision as resisting the flow. Tunnelling between modes gives 22% of it, or 0.40 W/(m K), which is left out of the shares of the heat above. Our own correction for the longest sound waves, which phono3py's mesh samples poorly, gives 17% of the conductivity. In grains of 100 nm, whose walls scatter every phonon, it is 1.40 W/(m K), or 76% as much. Of the heat in those grains, tunnelling aside, half is carried below 36 cm⁻¹ and nine tenths below 190, and the lowest three branches carry 65%. Tunnelling isn't calculated again for the mean values without four-phonon scattering, with one isotope of each element and in grains, but is held at 0.40 W/(m K).", "By the fitted force constants, the lowest optical mode at Γ is 57 cm⁻¹, with 42% of its kinetic energy on Sr, 36% on Bi and 22% on O (21% on O3); and the lowest mode of the waves that double the cell, at N, is 18 cm⁻¹, with 57% of its kinetic energy on Bi, 23% on O (19% on O3) and 20% on Sr. Under 40 cm⁻¹ the fit can be off by tens of cm⁻¹, and can hide a weak instability.", "A separate calculation of its harmonic spectrum, by frozen waves, found no imaginary mode at its own wavevectors.", "The remaining notes are on the crystal's structure and ground state.", "At its size, the gap in r²SCAN is typically 20 to 40% too narrow, by our tests, and can be under half the real one."]}, "run_times": {"this_property": ["Drawing of randomly displaced supercells: 3 s on 4 vCPUs (Intel Xeon).", "r²SCAN single point, 54 runs: from 12 s (87 atoms, 4 k-points) to 73 s (145 atoms, 9 k-points) on 16 vCPUs (AMD EPYC), summing to 30 min.", "r²SCAN DFPT permittivity and Born charges with their ground state (29 atoms, 5×5×5 k-mesh, further k-points of its own for the field's response): 2.6 min on 16 vCPUs (AMD EPYC).", "phono3py and FourPhonon, phonon Boltzmann transport with three-phonon scattering and randomly sampled four-phonon processes, after a fit of force constants to given forces (29 atoms, 125 three-phonon q-points): 2.0 min on 16 vCPUs (AMD EPYC).", "Together these used 9.3 vCPU-hours."]}}